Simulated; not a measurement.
{"formula": "La3NiPt3", "space_group": "Imm2", "property": "orbital make-up of the electronic states", "method": {"name": "r²SCAN, with Löwdin's projections of the states", "program": "our DFT code", "known_error": "In our tests on 61 crystals, our DFT code and VASP agreed within 0.05 eV on a centre and 1 point on a share nine times in ten, but another choice of orbitals often changes a share by 10 to 60% of itself, and typically moves a centre by 0.1 eV, or by 0.3 for an early metal's d and 0.7 for a metal's p."}, "notes": ["Our DFT code projects the states on free atoms' orbitals, made orthogonal by Löwdin's method, and our own script averages over energy, so counts and shares are approximate.", "A shell's centre is the mean energy of the middle 80% of its filled states, over all its element's atoms, and its marks are the means around their 10% and 90% points. Its count includes its share of the bonds, so a formally empty shell has one too.", "Energies are from the Fermi level, and states are counted down to −12 eV, or −17 for La 5d. A shell may have gaps between its marks, so its centre is a mean and needn't be a level. Weight in a distant band can pull a mark far out, and the centre too.", "Densities of states are of both spins, and are converged to about 5%, except beside narrow peaks and in dips. Those at the Fermi level are averaged over about 0.1 eV, so beside a steep edge they take in its tail.", "The rest of the states lies in shells that aren't named, such as most elements' outer s, or in no orbital, as between the atoms. Most metals' empty p shells aren't projected on, so their neighbours' counts and shares take in part of that weight.", "The d shell of La is wide enough to take in part of the neighbours' states, so its weight in the filled states and at the Fermi level can be too high.", "The f shell of La is empty in the free atom, so its count is mixed in from other states, and its weight in the filled states and at the Fermi level depends much on the projection.", "These states are calculated without spin–orbit coupling, which would split Pt 5d."], "structure": {"cell": {"a": 4.086, "b": 4.326, "c": 18.67}, "sites": [["La", "2a", 0, 0, 0], ["La", "2a", 0, 0, 0.3638], ["La", "2b", 0, 0.5, 0.1817], ["Ni", "2b", 0, 0.5, 0.6089], ["Pt", "2a", 0, 0, 0.5366], ["Pt", "2a", 0, 0, 0.8371], ["Pt", "2b", 0, 0.5, 0.7386]], "relaxed_in": "r²SCAN", "starting_structure": "a calculated one from the Alexandria database"}, "values": {"filled_shells": {"La 5d": {"electrons_per_atom": 2.1, "centre_eV": -2.74, "lower_mark_eV": -4.9, "upper_mark_eV": -0.3}, "La 4f": {"electrons_per_atom": 0.2, "centre_eV": -2.37, "lower_mark_eV": -4.2, "upper_mark_eV": -0.4}, "Ni 3d": {"electrons_per_atom": 8.9, "centre_eV": -1.65, "lower_mark_eV": -3.5, "upper_mark_eV": -0.8}, "Pt 5d": {"electrons_per_atom": 9.0, "centre_eV": -3.44, "lower_mark_eV": -4.5, "upper_mark_eV": -2.0}}, "states_at_the_fermi_level_per_eV_per_atom": 0.74, "mean_states_per_eV_per_atom_in_ranges_from_the_fermi_level": {"−1.5 to 0 eV": 0.92, "−0.3 to 0 eV": 0.68, "0 to 0.3 eV": 0.78, "0 to 1.5 eV": 0.9}, "shares_at_the_fermi_level_percent": {"La 5d": 49, "Ni 3d": 13, "Pt 5d": 12, "La 4f": 4, "the rest": 22}, "states_at_the_fermi_level_per_eV_per_atom_of_its_element": {"La 5d": 0.85, "La 4f": 0.075, "Ni 3d": 0.65, "Pt 5d": 0.21}}, "ground_state": {"method": "r²SCAN", "program": "our DFT code", "energy_above_hull_meV_per_atom": 66, "magnetic_order": "none"}, "notes_on_the_results": {"notes": ["Within 1.5 eV of the Fermi level the density of states, per eV and atom and averaged over about 0.1 eV, is highest (2.18) at −1.35 eV. It stays above half of that from −1.63 to −1.07 eV, which reaches beyond those 1.5 eV. Within 1.5 eV of the Fermi level it is lowest (0.28) at −0.75 eV."]}, "run_times": {"this_property": ["Our DFT code, r²SCAN single point with density of states (7 atoms, 9×9×9 k-mesh, 17×17×17 k-mesh for the density of states): 64 s on 16 vCPUs (AMD EPYC)."]}}